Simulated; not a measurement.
{"formula": "Sb2Te2S", "space_group": "Pnma", "property": "relaxed structure and formation energy", "method": {"name": "r²SCAN+rVV10", "program": "dft"}, "notes": ["A learned potential took the relaxation's first steps, and DFT finished it. No distortion of lower symmetry was looked for, except any that an order of spins or orbitals brings, so the crystal may be unstable against one.", "The values with spin–orbit coupling rest on a further run, with no atom moved. All the others leave it out.", "The hull is built from a list of measured and predicted phases of these elements, in the same method. Most of those were relaxed by a learned potential and then loosely by DFT, which in a few left the potential's cell as it was.", "A label such as Sb1 counts that element's sites, in the structure's order.", "The formation energy is relative to rhombohedral Sb, trigonal Te and orthorhombic S₈.", "Without spin–orbit coupling, a narrow gap in r²SCAN+rVV10 of a compound of Sb, Te, Hg or Tl can be too wide as well as too narrow."], "caution": "Some of these results are doubtful; see the notes after them.", "structure": {"cell": {"a": 9.621, "b": 6.054, "c": 10.923}, "sites": [["Sb", "4c", 0.0629, 0.25, 0.2275], ["Sb", "4c", 0.174, 0.25, 0.5832], ["Te", "4c", 0.3692, 0.25, 0.0688], ["Te", "4c", 0.4574, 0.25, 0.6632], ["S", "4c", 0.2623, 0.25, 0.3717]], "relaxed_in": "r²SCAN+rVV10", "before_relaxation": {"source": "a calculated one from the Alexandria database", "space_group": "Pnma", "cell": {"a": 9.776, "b": 6.124, "c": 11.603}, "sites": [["Sb", "4c", 0.0901, 0.25, 0.241], ["Sb", "4c", 0.168, 0.25, 0.5782], ["Te", "4c", 0.376, 0.25, 0.0809], ["Te", "4c", 0.4331, 0.25, 0.6868], ["S", "4c", 0.2781, 0.25, 0.3853]]}}, "values": {"formation_energy_eV_per_atom": -0.123, "energy_above_hull_meV_per_atom": 69, "cohesive_energy_eV_per_atom": 2.86, "band_gap_eV": 0.28, "gap_is_direct": false, "least_direct_gap_eV": 0.35, "density_g_per_cm3": 5.54, "volume_Å3_per_atom": 31.81, "magnetic_order": "none", "formation_energy_with_spin_orbit_eV_per_atom": -0.117, "band_gap_with_spin_orbit_eV": 0.27, "least_direct_gap_with_spin_orbit_eV": 0.36, "dimensions_of_bonding": 3, "is_polar": false, "nearest_neighbours_Å": {"Sb–S": 2.46, "Sb–Te": 2.86}, "neighbours": {"Sb1": "2 S at 2.48 and 3.09 Å and 4 Te (1 at 2.90, 2 at 3.11 and 1 at 3.42 Å)", "Sb2": "1 S at 2.46 Å and 5 Te at 2.86 to 3.47 Å", "Te1": "5 Sb at 2.90 to 3.42 Å", "Te2": "4 Sb (1 at 2.86, 2 at 3.11 and 1 at 3.47 Å)", "S": "3 Sb (1 at 2.46, 1 at 2.48 and 1 at 3.09 Å, the nearest two 109° apart)"}, "lowest_mixture_of_other_formulas": [{"formula": "Sb2Te3", "space_group": "R-3m", "share_of_atoms": 0.667, "formation_energy_eV_per_atom": -0.128, "structure_is_from": "the Materials Project"}, {"formula": "Sb2S3", "space_group": "Pnma", "share_of_atoms": 0.333, "formation_energy_eV_per_atom": -0.319, "structure_is_from": "the Materials Project"}], "energy_above_that_mixture_meV_per_atom": 69}, "notes_on_the_results": {"notes": ["With a gap as narrow as this crystal's, r²SCAN+rVV10 can put the wrong valley lowest, as it does in Ge.", "Through its 4 Te and 2 S, Sb1 shares edges with 7 Sb, and corners with 4 Sb (Sb–S/Te–Sb 131 to 179°). Through its 5 Te and 1 S, Sb2 shares edges with 7 Sb, and corners with 6 Sb (Sb–S/Te–Sb 131 to 179°).", "Another structure of this formula, one built by analogy with a form of Sb₂Te₂Se, in space group R-3m, whose strongest bonds, judged by their lengths, form layers, lies 67 meV per atom below the crystal. That structure has a formation energy of −0.190 eV per atom and 29.9 Å³ per atom, and is listed with 5 atoms in its primitive cell. On its own mesh of k-points, that structure's gap is 0.2 eV in r²SCAN+rVV10 (a full calculation, which looks between those k-points, may find it up to 1 eV narrower, or closed).", "No moments survive from a start with parallel spins.", "The band gap is indirect, from a point near k = (0.01, 0.47, 0.14) to the zone-boundary point k = (0, 0.5, 0.5). At their nearest, the two edges' k-points lie 0.21 Å⁻¹ apart. The least direct gap lies at the zone-boundary point k = (0, 0.5, 0.5). Here k is in the reciprocal axes of the conventional cell.", "Spin–orbit coupling changes the gap by at most a third, and on average narrows the direct gaps by under a third of the least one, so the bands are taken not to be inverted by it. Its band edges weren't searched for again with spin–orbit coupling, so its gap with that may be too wide."], "on_the_method": {"known_error": "On compounds with a large volume per atom in our tests, it missed measured formation enthalpies by 0.06 eV per atom and volumes by 1.7% on average. Its competing phases and elements may have used any of our builds. Put on one zero, their energies agreed within 0.13 meV per atom in nine of ten, but about one magnetic run in fifty ended in another state."}}, "run_times": {"relaxation_and_ground_state": ["The learned potential PET-MAD, first guess at the structure, which DFT may not use (20 atoms): 24 s on 4 vCPUs (AMD EPYC).", "r²SCAN+rVV10 single point, 2 runs (20 atoms): 18 s (24 k-points) and 32 s (16 k-points, spin-polarised) on 4 vCPUs (AMD EPYC).", "r²SCAN+rVV10 single point (20 atoms, 60 k-points): 9 s on 16 vCPUs (AMD EPYC).", "r²SCAN+rVV10 relaxation, 2 runs (20 atoms): 30 s (60 k-points, 8 steps) and 31 s (45 k-points, 11 steps) on 16 vCPUs (AMD EPYC).", "r²SCAN+rVV10 single point with band energies, 6 runs (20 atoms, 54 k-points): from 12 s (bands at 23 k-points) to 24 s (bands at 70 k-points) on 16 vCPUs (AMD EPYC), summing to 94 s.", "r²SCAN+rVV10+SOC single point with band energies (20 atoms, 24 k-points, bands at 13 k-points): 35 s on 16 vCPUs (AMD EPYC).", "Together these used 58 vCPU-minutes."]}}